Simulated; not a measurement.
{"formula": "Mg2Cu6As5", "space_group": "I4/mmm", "property": "relaxed structure and formation energy", "method": {"name": "r²SCAN", "program": "dft", "known_error": "On compounds other than oxides and halides in our tests, it missed measured formation enthalpies by 0.06 eV per atom and volumes by 1.6% on average. Its competing phases and elements may have used any of our builds. Put on one zero, their energies agreed within 0.13 meV per atom in nine of ten, but about one magnetic run in fifty ended in another state."}, "notes": ["A learned potential took the relaxation's first steps, and DFT finished it. No distortion of lower symmetry was looked for, except any that an order of spins or orbitals brings, so the crystal may be unstable against one.", "The hull is built from a list of measured and predicted phases of these elements, in the same method. Most of those were relaxed by a learned potential and then loosely by DFT, which in a few left the potential's cell as it was.", "In our tests the cohesive energies of 22 transition metals missed by 0.4 eV per atom on average, and a compound carries its elements' errors in proportion.", "The states at the Fermi level are averaged over about 0.1 eV.", "A label such as Cu1 counts that element's sites, in the structure's order.", "The formation energy is relative to hcp Mg, fcc Cu and black As (not its usual form).", "Our list of phases has no other structure of this formula, so none was compared."], "structure": {"cell": {"a": 3.823, "c": 29.284}, "sites": [["Mg", "4e", 0, 0, 0.152], ["Cu", "4d", 0, 0.5, 0.25], ["Cu", "8g", 0, 0.5, 0.0532], ["As", "2a", 0, 0, 0], ["As", "4e", 0, 0, 0.3022], ["As", "4e", 0, 0, 0.3952]], "relaxed_in": "r²SCAN", "before_relaxation": {"source": "a guess, made by putting other elements into a structure that a learned potential had relaxed, and scaling its cell", "space_group": "I4/mmm", "cell": {"a": 4.023, "c": 26.165}, "sites": [["Mg", "4e", 0, 0, 0.1494], ["Cu", "4d", 0, 0.5, 0.25], ["Cu", "8g", 0, 0.5, 0.0523], ["As", "2a", 0, 0, 0], ["As", "4e", 0, 0, 0.3008], ["As", "4e", 0, 0, 0.3978]]}}, "values": {"formation_energy_eV_per_atom": -0.061, "energy_above_hull_meV_per_atom": 160, "cohesive_energy_eV_per_atom": 3.23, "band_gap_eV": 0.0, "states_at_fermi_level_per_eV_per_atom": 0.3, "unenhanced_sommerfeld_coefficient_mJ_per_K2_per_mol_of_atoms": 0.7, "density_g_per_cm3": 6.24, "volume_Å3_per_atom": 16.46, "magnetic_order": "none", "dimensions_of_bonding": 3, "is_polar": false, "nearest_neighbours_Å": {"Cu–As": 2.44, "Mg–As": 3.02}, "neighbours": {"Mg": "8 As (4 at 3.02 and 4 at 3.03 Å) [distorted MgAs₈ cube]", "Cu1": "4 As at 2.45 Å and 4 Cu at 2.70 Å [CuAs₄ tetrahedron, angles 103 to 113°]", "Cu2": "4 As (2 at 2.44 and 2 at 2.47 Å) and 5 Cu (4 at 2.70 and 1 at 3.11 Å) [CuAs₄ tetrahedron, angles 102 to 113°]", "As1": "8 Cu at 2.47 Å", "As2": "4 Cu at 2.45 Å, 1 As at 2.72 Å and 4 Mg at 3.02 Å", "As3": "4 Cu at 2.44 Å, 1 As at 2.72 Å and 4 Mg at 3.03 Å"}, "shortest_distances_of_other_pairs_Å": {"Mg–Cu": 3.45, "Mg–Mg": 3.82}, "lowest_mixture_of_other_formulas": [{"formula": "Cu", "share_of_atoms": 0.462}, {"formula": "MgAs4", "space_group": "P4_12_12", "share_of_atoms": 0.423, "formation_energy_eV_per_atom": -0.305, "structure_is_from": "the Materials Project"}, {"formula": "Mg3As2", "space_group": "Ia-3", "share_of_atoms": 0.115, "formation_energy_eV_per_atom": -0.794, "structure_is_from": "the Materials Project"}], "energy_above_that_mixture_meV_per_atom": 160}, "notes_on_the_results": {"notes": ["Through its 8 As, Mg shares faces with 4 Mg, edges with 4 Mg and 8 Cu, and corners with 16 Cu. Through its 4 As, Cu1 shares edges with 4 Mg and 4 Cu, and corners with 8 Mg and 4 Cu (Cu–As–Cu 103°). Through its 4 As, Cu2 shares edges with 2 Mg and 5 Cu, and corners with 4 Mg and 10 Cu (Cu–As–Cu 102 to 180°).", "No lower state came from starting with parallel spins."]}, "run_times": {"relaxation_and_ground_state": ["The learned potential PET-MAD, first guess at the structure, which DFT may not use (13 atoms): 10 s on 4 vCPUs (AMD EPYC).", "r²SCAN single point, 5 runs (13 atoms): from 22 s (243 k-points, light settings) to 38 s (400 k-points) on 4 vCPUs (Intel Xeon), summing to 2.4 min.", "r²SCAN relaxation, 2 runs (13 atoms, 200 k-points): 9 s (2 steps) and 23 s (10 steps) on 16 vCPUs (Intel Xeon).", "r²SCAN single point with band energies (13 atoms, 200 k-points, bands at 119 k-points): 24 s on 16 vCPUs (Intel Xeon).", "Together these used 25 vCPU-minutes."]}}